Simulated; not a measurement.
{"formula": "BiMnInO6", "space_group": "P-31c", "property": "electric field gradients and quadrupole couplings", "method": {"name": "r²SCAN+U (U = 1.7 eV on Mn)", "program": "dft", "known_error": "In our tests on 74 crystals, none a known magnet or with a U, 83 quadrupole couplings lay typically 10% from the measured ones, but small ones can be far off, and in four salts with nearly degenerate d orbitals Fe's Mössbauer splittings were mostly 1.6 to 3 times too large."}, "notes": ["The gradients are for atoms at rest. Vzz is the tensor's principal value of largest size. A coupling is the size of eQVzz/h, for the isotope's tabulated quadrupole moment Q (Stone, IAEA, INDC(NDS)-0833, 2021, and for Bi arXiv:2503.19488). The gradients are calculated with harder PAW data than usual, which can change the gradients at elements other than Bi by about a tenth.", "Spin–orbit coupling is left out, which can move the gradients at and beside Bi and In. In our tests it moved some heavy elements' by next to nothing, and Bi's in Bi₂Se₃ by over half.", "The gradients are those of the magnetic state, whose order, uneven filling of the orbitals or slight distortion can give a site a gradient or an asymmetry that the structure's symmetry forbids. Where it makes a site's atoms differ, the largest is given. An NQR line leaves out the hyperfine field of that order, which would split it.", "The remaining notes are on the crystal's structure and ground state.", "In our tests on oxides, the gap in r²SCAN with a U missed measured ones by 0.5 eV on average, and was about as often too wide as too narrow.", "r²SCAN+U can choose the wrong magnetic order, or give one to a crystal that really has none."], "structure": {"cell": {"a": 5.2, "c": 9.119}, "sites": [["Bi", "2c", "1/3", "2/3", 0.25], ["Mn", "2d", "2/3", "1/3", 0.25], ["In", "2b", 0, 0, 0], ["O", "12i", 0.0286, 0.3667, 0.6323]], "relaxed_in": "r²SCAN+U (U = 1.7 eV on Mn)", "starting_structure": "a calculated one from the Alexandria database"}, "values": {"sites": {"Bi": {"Vzz_1e21_V_per_m2": 17.5, "asymmetry": 0.02, "Vzz_axis": "along c", "isotope": "209Bi", "quadrupole_coupling_size_MHz": 178, "highest_NQR_line_MHz": 29.7}, "Mn": {"Vzz_1e21_V_per_m2": -0.16, "asymmetry": 0.26, "isotope": "55Mn", "quadrupole_coupling_size_MHz": 1.28, "highest_NQR_line_MHz": 0.379}, "In": {"Vzz_1e21_V_per_m2": 0.098, "asymmetry": 0.34, "isotope": "115In", "quadrupole_coupling_size_MHz": 1.83, "highest_NQR_line_MHz": 0.301}, "O": {"Vzz_1e21_V_per_m2": -11.6, "asymmetry": 0.2, "isotope": "17O", "quadrupole_coupling_size_MHz": 7.16, "highest_NQR_line_MHz": 2.13}}}, "ground_state": {"method": "r²SCAN+U", "program": "dft", "energy_above_hull_meV_per_atom": 58, "magnetic_order": "antiferromagnetic"}, "notes_on_the_results": {"notes": ["By Löwdin's projections, Bi's p orbital along the axis of Vzz holds 0.53 electrons, and the two across it 0.56 each on average. These counts move charge from anions to cations, so they compare only between sites with like neighbours, and to about 0.03 electron. In our tests an imbalance of under 0.2 electron followed the gradient poorly."]}, "run_times": {"this_property": ["r²SCAN+U single point with electric field gradients (36 atoms, 96 k-points, spin-polarised, 800 eV cutoff): 95 s on 16 vCPUs (AMD EPYC).", "r²SCAN+U single point (36 atoms, 96 k-points, spin-polarised): 53 s on 16 vCPUs (AMD EPYC).", "Together these used 39 vCPU-minutes."]}}